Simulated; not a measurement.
{"formula": "RbKSiS3", "space_group": "C2/m", "property": "relaxed structure and formation energy", "method": {"name": "r²SCAN+rVV10", "program": "dft"}, "notes": ["The hull is built from a list of measured and predicted phases of these elements, in the same method. Most of those were relaxed by a learned potential and then loosely by DFT, which in a few left the potential's cell as it was.", "A label such as S1 counts that element's sites, in the structure's order.", "The formation energy is relative to bcc Rb, bcc K, diamond Si and orthorhombic S₈.", "The gap in r²SCAN+rVV10 is typically 20 to 30% too narrow, by our tests."], "structure": {"cell": {"a": 13.036, "b": 6.716, "c": 9.427, "beta": 126.4}, "sites": [["Rb", "4i", 0.1968, 0, 0.8144], ["K", "4i", 0.4187, 0, 0.6372], ["Si", "4i", 0.1199, 0, 0.1841], ["S", "4g", 0, 0.241, 0], ["S", "4i", 0.117, 0, 0.4011], ["S", "4i", 0.2977, 0, 0.2332]], "relaxed_in": "r²SCAN+rVV10", "before_relaxation": {"source": "a calculated one from the Open Quantum Materials Database", "space_group": "P-1", "cell": {"a": 6.824, "b": 7.374, "c": 8.467, "alpha": 85.88, "beta": 66.69, "gamma": 63.71}, "sites": [["Rb", "2i", 0.1141, 0.0751, 0.1886], ["K", "2i", 0.2853, 0.2976, 0.6307], ["Si", "2i", 0.4372, 0.443, 0.181], ["S", "2i", 0.2242, 0.6622, 0.3975], ["S", "2i", 0.2596, 0.504, 0.9999], ["S", "2i", 0.4414, 0.8617, 0.7734]]}}, "values": {"formation_energy_eV_per_atom": -1.318, "energy_above_hull_meV_per_atom": 0, "cohesive_energy_eV_per_atom": 3.95, "band_gap_eV": 3.14, "gap_is_direct": false, "least_direct_gap_eV": 3.22, "density_g_per_cm3": 2.49, "volume_Å3_per_atom": 27.68, "magnetic_order": "none", "dimensions_of_bonding": 3, "is_polar": false, "nearest_neighbours_Å": {"Si–S": 2.07, "K–S": 3.13, "Rb–S": 3.32}, "neighbours": {"Rb": "7 S at 3.32 to 3.67 Å [2 more S at 4.19 Å]", "K": "7 S at 3.13 to 3.40 Å", "Si": "4 S (1 at 2.07, 1 at 2.08 and 2 at 2.20 Å) [SiS₄ tetrahedron, angles 95 to 117°]", "S1": "2 Si at 2.20 Å (85° apart), 2 K at 3.40 Å and 2 Rb at 3.67 Å", "S2": "1 Si at 2.07 Å, 3 K (1 at 3.17 and 2 at 3.38 Å) and 2 Rb at 3.32 and 3.38 Å", "S3": "1 Si at 2.08 Å, 2 K at 3.13 and 3.14 Å and 3 Rb (1 at 3.34 and 2 at 3.39 Å)"}, "shortest_distances_of_other_pairs_Å": {"Si–Si": 2.99, "K–Si": 3.7}, "lowest_mixture_of_other_formulas": [{"formula": "K2SiS3", "space_group": "C2/m", "share_of_atoms": 0.5, "formation_energy_eV_per_atom": -1.309, "structure_is_by_analogy": true}, {"formula": "Rb2SiS3", "space_group": "C2/m", "share_of_atoms": 0.5, "formation_energy_eV_per_atom": -1.32, "structure_is_from": "the Materials Project"}], "energy_above_that_mixture_meV_per_atom": -3}, "notes_on_the_results": {"notes": ["DFT reaches this structure both by itself and after a learned potential has taken the relaxation's first steps. No distortion of lower symmetry was looked for, except any that an order of spins or orbitals brings, so the crystal may be unstable against one.", "The crystal's relaxation began in space group P-1 with 12 atoms in the primitive cell, and ended within 0.03 Å of the higher symmetry of space group C2/m.", "Through its 4 S, Si shares an edge with 1 Si. That count leaves out Rb and K.", "No other structure of this formula was found to lie lower.", "No moments survive from a start with parallel spins.", "The band gap is indirect, from Γ to the zone-boundary point k = (1, 0, −0.5). The least direct gap lies at the zone-boundary point k = (1, 0, −0.5). Here k is in the reciprocal axes of the conventional cell."], "on_the_method": {"known_error": "On compounds with a large volume per atom in our tests, it missed measured formation enthalpies by 0.06 eV per atom and volumes by 1.7% on average. Its competing phases and elements may have used any of our builds. Put on one zero, their energies agreed within 0.13 meV per atom in nine of ten, but about one magnetic run in fifty ended in another state."}}, "run_times": {"relaxation_and_ground_state": ["The learned potential PET-MAD, first guess at the structure, which DFT may not use (12 atoms): 9 s on 4 vCPUs (Intel Xeon).", "r²SCAN+rVV10 single point, 2 runs (12 atoms, 36 k-points, spin-polarised): 3 to 7 s each on 16 vCPUs.", "r²SCAN+rVV10 relaxation, 3 runs (12 atoms): from 5 s (18 k-points, 6 steps) to 10 s (120 k-points, 2 steps) on 16 vCPUs, summing to 21 s.", "r²SCAN+rVV10 single point with band energies, 2 runs (12 atoms, 40 k-points): 3 s (bands at 14 k-points) and 7 s (bands at 125 k-points) on 16 vCPUs.", "Together these used 12 vCPU-minutes."]}}